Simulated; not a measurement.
{"formula": "C2H6N6", "space_group": "P2_1/c", "property": "refractive index and optical absorption", "method": {"name": "r²SCAN+rVV10 by independent particles, moved to HSE06's gap, without excitons, local fields, phonons or spin–orbit coupling", "program": "dft", "known_error": "In our tests on three crystals of molecules or rare-gas atoms the refractive index was 6 to 9% too high, partly because their relaxed cells are denser than the measured ones."}, "notes": ["Local fields, which are strong in a molecule or a molecular ion, would lower the index most along its bonds, and can halve the birefringence.", "The onsets rest on HSE06's gap, which is too narrow in such crystals, and leave out excitons, which lower a real edge and so take back much of that error, or reverse it. In our two tests, that gap lay 0.3 and 0.4 eV above the measured edge of absorption.", "Coordinates of k are in the reciprocal axes of the conventional cell.", "The remaining notes are on the crystal's structure and ground state.", "In a crystal of molecules, the gap in r²SCAN+rVV10 was typically 35 to 45% narrower than by G₀W₀ in our tests."], "caution": "The crystal's structure or ground state is in some doubt; see the notes after the results.", "values": {"refractive_index_at_long_wavelengths": 1.71, "electronic_permittivity": 2.91, "refractive_index_at_589_nm": 1.73, "refractive_index_at_589_nm_by_polarisation": {"nearly perpendicular to the bc plane": 1.58, "along b": 1.79, "at 5° from c": 1.81}, "birefringence_at_long_wavelengths": 0.208, "birefringence_at_589_nm": 0.224, "abbe_number": 41, "onset_of_direct_absorption_at_1_per_μm_eV": 5.29, "onset_above_band_gap_eV": 0.02, "onset_of_direct_absorption_at_10_per_μm_eV": 5.29, "direct_absorption_at_589_nm_per_μm": 0, "efficiency_of_an_ideal_solar_cell_0.5_μm_thick_by_direct_absorption_percent": 0.0}, "structure": {"cell": {"a": 3.567, "b": 12.987, "c": 9.886, "beta": 95.29}, "sites": [["C", "4e", -0.0357, 0.0774, 0.1292], ["C", "4e", 0.3006, 0.7115, 0.238], ["H", "4e", 0.1142, 0.1356, 0.0755], ["H", "4e", 0.1725, 0.0094, 0.6361], ["H", "4e", 0.2042, 0.0614, 0.4065], ["H", "4e", 0.1476, 0.0117, 0.1528], ["H", "4e", 0.2806, 0.5519, 0.4364], ["H", "4e", 0.3735, 0.7375, 0.0232], ["N", "4e", 0.079, 0.5645, 0.1198], ["N", "4e", 0.1443, 0.6183, 0.2432], ["N", "4e", 0.385, 0.7259, 0.8442], ["N", "4e", 0.4002, 0.7411, 0.6257], ["N", "4e", 0.4544, 0.148, 0.8369], ["N", "4e", 0.4665, 0.1405, 0.708]], "relaxed_in": "r²SCAN+rVV10", "starting_structure": "a measured one from the Crystallography Open Database"}, "ground_state": {"method": "r²SCAN+rVV10", "program": "dft", "energy_above_hull_meV_per_atom": 285, "magnetic_order": "none"}, "notes_on_the_results": {"notes": ["Every transition is moved up by 1.11 eV, which makes the least direct gap 5.29 eV, as in HSE06. That is also its band gap, to within 0.02 eV.", "The transition across r²SCAN+rVV10's least direct gap, at the zone-boundary point k = (0.5, 0, 0), is weak: its Kane energy 2|p|²/m is 0.57 eV, as a mean over polarisations. That is summed over the 2 transitions within about 0.03 eV of the lowest. The first transition at that point whose mean Kane energy is 1 eV or more lies 1.35 eV higher. But absorption is strong just above that gap, so the transition across the least direct gap doesn't describe the edge.", "The polarisations' onsets lie close together: their spread, from where one reaches 1 per μm to where all do, is 0.07 eV.", "Up to 12 eV, the mean ε₂, smoothed by 0.1 eV, has 5 peaks, of which the lowest in energy and the most prominent are 2.6 at 5.4 eV, 4.4 at 6.9 eV, 3.0 at 8.5 eV and 2.1 at 9.5 eV.", "The remaining notes are on the crystal's structure and ground state.", "Its volume ends 7% smaller and its cell's a ends 8% shorter than in the measured structure from which it began. The calculation leaves out thermal and zero-point expansion."]}, "run_times": {"this_property": ["HSE06 single point with band energies (56 atoms, 12 k-points, bands at 6 k-points): 29 s on 16 vCPUs (Intel Xeon).", "r²SCAN+rVV10 single point with independent-particle optics (56 atoms, 48 k-points, 209 bands, k·p interpolation between the k-points): 49 s on 16 vCPUs (Intel Xeon).", "r²SCAN+rVV10 single point with independent-particle optics (56 atoms, 48 k-points, 1 k-point for the optics, 80 empty bands): 38 s on 16 vCPUs (Intel Xeon).", "Together these used 31 vCPU-minutes."]}}